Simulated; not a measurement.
{"formula": "Ba5Cd2As4O2", "space_group": "C2/m", "property": "relaxed structure and formation energy", "method": {"name": "r²SCAN+rVV10", "program": "dft"}, "notes": ["A learned potential took the relaxation's first steps, and DFT finished it. No distortion of lower symmetry was looked for, except any that an order of spins or orbitals brings, so the crystal may be unstable against one.", "The hull is built from a list of measured and predicted phases of these elements, in the same method. Most of those were relaxed by a learned potential and then loosely by DFT, which in a few left the potential's cell as it was.", "A label such as Ba1 counts that element's sites, in the structure's order.", "The formation energy is relative to bcc Ba, hcp Cd, grey As and O₂ molecules.", "Our list of phases has no other structure of this formula, so none was compared."], "caution": "Some of these results are doubtful; see the notes after them.", "structure": {"cell": {"a": 16.83, "b": 4.657, "c": 11.72, "beta": 131.87}, "sites": [["Ba", "2a", 0, 0, 0], ["Ba", "4i", 0.0267, 0, 0.7036], ["Ba", "4i", 0.2827, 0, 0.6463], ["Cd", "4i", 0.2641, 0, 0.1261], ["As", "4i", 0.3583, 0, 0.002], ["As", "4i", 0.4041, 0, 0.4383], ["O", "4i", 0.132, 0, 0.3113]], "relaxed_in": "r²SCAN+rVV10", "before_relaxation": {"source": "a guess, made by putting other elements into another crystal's structure, and relaxing or resizing it with learned potentials", "space_group": "C2/m", "cell": {"a": 17.015, "b": 4.629, "c": 11.823, "beta": 131.69}, "sites": [["Ba", "2a", 0, 0, 0], ["Ba", "4i", 0.0237, 0, 0.7016], ["Ba", "4i", 0.2827, 0, 0.6474], ["Cd", "4i", 0.2644, 0, 0.1249], ["As", "4i", 0.3579, 0, 0.0003], ["As", "4i", 0.4044, 0, 0.4351], ["O", "4i", 0.1319, 0, 0.3104]]}}, "values": {"formation_energy_eV_per_atom": -1.633, "energy_above_hull_meV_per_atom": 0, "cohesive_energy_eV_per_atom": 4.07, "band_gap_eV": 0.45, "gap_is_direct": false, "least_direct_gap_eV": 0.49, "density_g_per_cm3": 6.04, "volume_Å3_per_atom": 26.31, "magnetic_order": "none", "dimensions_of_bonding": 3, "is_polar": false, "nearest_neighbours_Å": {"As–As": 2.51, "Ba–O": 2.56, "Cd–As": 2.73}, "neighbours": {"Ba1": "2 O at 2.73 Å (180° apart) and 4 As at 3.34 Å [BaO₂As₄ octahedron, angles 86 to 94°]", "Ba2": "1 O at 2.56 Å, 6 As (2 at 3.28, 2 at 3.48 and 2 at 3.49 Å) and 2 Cd at 3.52 Å [1 more As at 4.16 Å]", "Ba3": "3 O (2 at 2.60 and 1 at 2.93 Å, the nearest two 127° apart) and 3 As (1 at 3.45 and 2 at 3.48 Å) [BaO₃As₃ octahedron, uneven bonds, angles 75 to 127°; 1 more As at 4.09 Å]", "Cd": "4 As (1 at 2.73, 1 at 2.78 and 2 at 2.79 Å), 3 Ba (2 at 3.52 and 1 at 3.63 Å) and 2 Cd at 3.54 Å [CdAs₄ tetrahedron, angles 101 to 115°]", "As1": "3 Cd (1 at 2.78 and 2 at 2.79 Å) and 5 Ba (2 at 3.34, 1 at 3.45 and 2 at 3.49 Å)", "As2": "1 As at 2.51 Å, 1 Cd at 2.73 Å (As–As–Cd 114°) and 6 Ba (2 at 3.28 and 4 at 3.48 Å)", "O": "5 Ba at 2.56 to 2.93 Å"}, "shortest_distances_of_other_pairs_Å": {"Ba–Ba": 3.65}, "lowest_mixture_of_other_formulas": [{"formula": "Ba3Cd2As4", "space_group": "C2/m", "share_of_atoms": 0.692, "formation_energy_eV_per_atom": -1.058, "structure_is_from": "the Materials Project"}, {"formula": "BaO", "space_group": "Fm-3m", "share_of_atoms": 0.308, "formation_energy_eV_per_atom": -2.831, "structure_is_from": "the Materials Project"}], "energy_above_that_mixture_meV_per_atom": -29}, "notes_on_the_results": {"notes": ["With a gap as narrow as this crystal's, r²SCAN+rVV10 can put the wrong valley lowest, as it does in Ge.", "Through its 4 As and 2 O, Ba1 shares faces with 2 Ba, edges with 6 Ba and 2 Cd, and corners with 6 Ba (Ba–O/As–Ba 123 to 177°) and 8 Cd. Through its 6 As and 1 O, Ba2 shares faces with 5 Ba, edges with 3 Ba and 3 Cd, and corners with 10 Ba and 4 Cd. Through its 3 As and 3 O, Ba3 shares a face with 1 Ba, edges with 7 Ba and 2 Cd, and corners with 9 Ba (Ba–O/As–Ba 115 to 177°) and 1 Cd. Through its 4 As, Cd shares edges with 6 Ba and 2 Cd, and corners with 9 Ba and 2 Cd (Cd–As–Cd 113°).", "The relaxed crystal is itself among the listed phases, one built by analogy with a form of Ba₅Cd₂Sb₄O₂.", "No moments survive from a start with parallel spins.", "The band gap is indirect, from the zone-boundary point k = (1, 0, −0.5) to the zone-boundary point k = (1, 0, 0). The least direct gap lies at the zone-boundary point k = (1, 0, −0.5). Here k is in the reciprocal axes of the conventional cell.", "In r²SCAN+rVV10, a gap as narrow as this crystal's is often half the real one, or less."], "on_the_method": {"known_error": "On compounds with a large volume per atom in our tests, it missed measured formation enthalpies by 0.06 eV per atom and volumes by 1.7% on average. Its competing phases and elements may have used any of our builds. Put on one zero, their energies agreed within 0.13 meV per atom in nine of ten, but about one magnetic run in fifty ended in another state."}}, "run_times": {"relaxation_and_ground_state": ["The learned potential PET-MAD, first guess at the structure, which DFT may not use (13 atoms): 12 s on 4 vCPUs (Intel Xeon).", "r²SCAN+rVV10 single point (13 atoms, 30 k-points, spin-polarised): 22 s on 4 vCPUs (AMD EPYC).", "r²SCAN+rVV10 single point, 2 runs (13 atoms): 9 s (135 k-points) and 13 s (192 k-points) on 16 vCPUs.", "r²SCAN+rVV10 relaxation (13 atoms, 60 k-points, 7 steps): 13 s on 16 vCPUs (AMD EPYC).", "r²SCAN+rVV10 single point with band energies, 2 runs (13 atoms, 81 k-points): 10 s (bands at 31 k-points) and 17 s (bands at 140 k-points) on 16 vCPUs (AMD EPYC).", "Together these used 19 vCPU-minutes."]}}